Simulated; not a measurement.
{"formula": "Pr2Fe17C3", "space_group": "R-3m", "property": "Bader charges", "method": {"name": "r²SCAN, with Bader's analysis of the density", "program": "our DFT code", "known_error": "In our tests on ten compounds of lanthanides with 4f in the core, our DFT code's charge on the lanthanide was 0.03 to 0.08 e higher than VASP's, and no other element's differed by more."}, "notes": ["Sites are numbered by element in the order of the structure's list, and are given only where an element's atoms differ by 0.05 e or more.", "A Bader charge is not an oxidation state: in a salt it's usually smaller, and in an alloy it also counts how the atoms share the space.", "Our own script averages the atoms' charges, and gives any maximum of the density on a bond between two like atoms of a non-metal or metalloid to those atoms.", "Electrons between the atoms, as in an electride, count as an atom's unless the density has a maximum there.", "The remaining notes are on the crystal's structure and ground state.", "Pr is calculated as trivalent, with its 4f electrons held in the core, so their moment and levels are left out. Its PAW file is pslibrary's, regenerated with an added f projector that was set by agreement with VASP.", "r²SCAN puts the magnetic metals Cr, Fe and Co too low in energy beside many of their compounds, so one that has been made can seem unstable, most of all where that element is among its competing phases.", "r²SCAN can give a metal moments that are too large, or that the real one lacks, and can choose the wrong order."], "structure": {"cell": {"a": 8.857, "c": 12.535}, "sites": [["Pr", "6c", 0, 0, 0.3445], ["Fe", "6c", 0, 0, 0.0949], ["Fe", "9d", 0.5, 0, 0.5], ["Fe", "18f", 0.2841, 0, 0], ["Fe", "18h", 0.1608, 0.8392, 0.179], ["C", "9e", 0.5, 0, 0]], "relaxed_in": "r²SCAN", "starting_structure": "a calculated one from the Materials Project"}, "values": {"mean_charges_e": {"Pr": 1.58, "Fe": 0.06, "C": -1.39}, "charges_of_unlike_sites_e": {"Fe1": 0.09, "Fe2": -0.08, "Fe3": 0.09, "Fe4": 0.08}, "mean_basin_volumes_Å3": {"Pr": 18.1, "Fe": 12.7, "C": 10.5}}, "ground_state": {"method": "r²SCAN", "program": "our DFT code", "energy_above_hull_meV_per_atom": 70, "magnetic_order_without_4f_moments": "ferromagnetic"}, "run_times": {"this_property": ["Our DFT code, r²SCAN single point with Bader charges (22 atoms, 400 k-points, spin-polarised): 91 s on 16 vCPUs (AMD EPYC)."]}}